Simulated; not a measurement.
{"formula": "La2YbSnO6", "space_group": "R-3", "property": "band gap", "method": {"name": "HSE06, without phonons or spin–orbit coupling, but for the values that name the coupling", "program": "dft", "known_error": "In our tests on two compounds of divalent ytterbium, HSE06's gap without spin–orbit coupling was 0.3 and 0.85 eV narrower than the measured one."}, "notes": ["HSE06's band edges were sought on its k-mesh, at points where the ground state's bands lie at or near their edges, and where its own levels pointed to a narrower gap. So a place that symmetry doesn't fix is usually taken from those bands, and is only rough.", "The change that spin–orbit coupling makes to the gap is from HSE06 made self-consistent with it.", "HSE06 puts ytterbium's filled 4f levels too high, so a gap that starts from them is too narrow, and far too narrow with the coupling.", "Coordinates of k are in the reciprocal axes of the conventional cell.", "The remaining notes are on the crystal's structure and ground state.", "r²SCAN binds trivalent Yb too weakly, by about 0.6 eV for each Yb atom beyond its usual error, and divalent YbCl₂ by 0.4, in our tests against measurement.", "r²SCAN puts ytterbium's filled 4f states too high, so the real gap may be much wider than r²SCAN's."], "structure": {"cell": {"a": 5.966, "c": 14.16}, "sites": [["La", "6c", 0, 0, 0.2623], ["Yb", "3a", 0, 0, 0], ["Sn", "3b", 0, 0, 0.5], ["O", "18f", 0.0302, 0.4113, 0.2519]], "relaxed_in": "r²SCAN", "starting_structure": "a calculated one from the Alexandria database"}, "values": {"band_gap_eV": 1.49, "gap_type": "indirect, but nearly direct", "valence_top_at": "near k = (0.62, −0.27, 0.53)", "conduction_bottom_at": "Γ", "least_direct_gap_eV": 1.51, "least_direct_gap_at": "Γ", "band_gap_with_spin_orbit_eV": 0.97, "gap_type_with_spin_orbit": "indirect", "least_direct_gap_with_spin_orbit_eV": 1.01}, "ground_state": {"method": "r²SCAN", "program": "dft", "energy_above_hull_meV_per_atom": 109, "band_gap_eV": 0.3, "band_gap_with_spin_orbit_eV": 0.0, "magnetic_order": "none"}, "notes_on_the_results": {"notes": ["The remaining notes are on the crystal's structure and ground state.", "Spin–orbit coupling takes the ground state's density of states at the Fermi level from 0.00 to 0.67 per eV per atom."]}, "run_times": {"this_property": ["HSE06 single point with band energies (10 atoms, 5×5×5 k-mesh, bands at 5 k-points): 2.2 min on 16 vCPUs (Intel Xeon).", "HSE06+SOC single point with band energies (10 atoms, 5×5×5 k-mesh, bands at 2 k-points): 13 min on 16 vCPUs (Intel Xeon).", "Together these used 4.1 vCPU-hours."]}}